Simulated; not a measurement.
{"formula": "Hg3AsSe4Br", "space_group": "P6_3mc", "property": "electric field gradients and quadrupole couplings", "method": {"name": "r²SCAN+rVV10", "program": "dft", "known_error": "These runs use's own PAW data, which differ from the ground state's."}, "notes": ["The gradients are for atoms at rest. Vzz is the tensor's principal value of largest size. A coupling is the size of eQVzz/h, for the isotope's tabulated quadrupole moment Q (Stone, IAEA, INDC(NDS)-0833, 2021). A site's number counts its element's sites in the structure's order.", "Spin–orbit coupling is left out, which can move the gradients at and beside Hg. In our tests it moved some heavy elements' by next to nothing, and Bi's in Bi₂Se₃ by over half.", "We haven't compared a gradient at Hg with measurement, so the known error doesn't cover it.", "The remaining notes are on the crystal's structure and ground state.", "The gap in r²SCAN+rVV10 is typically 20 to 30% too narrow, by our tests."], "structure": {"cell": {"a": 7.768, "c": 9.442}, "sites": [["Hg", "6c", 0.4971, 0.5029, 0], ["As", "2a", 0, 0, 0.02], ["Se", "2b", "1/3", "2/3", 0.1422], ["Se", "6c", 0.1496, 0.8504, 0.3779], ["Br", "2b", "1/3", "2/3", 0.7182]], "relaxed_in": "r²SCAN+rVV10", "starting_structure": "a measured one from the Crystallography Open Database"}, "values": {"sites": {"Hg": {"Vzz_1e21_V_per_m2": 37.7, "asymmetry": 0.34, "Vzz_axis": "at 86° to its shortest bond (to Se)", "isotope": "201Hg", "quadrupole_coupling_size_MHz": 353, "highest_NQR_line_MHz": 180}, "As": {"Vzz_1e21_V_per_m2": -13.8, "asymmetry": 0.0, "isotope": "75As", "quadrupole_coupling_size_MHz": 104, "highest_NQR_line_MHz": 51.9}, "Se1": {"Vzz_1e21_V_per_m2": -8.38, "asymmetry": 0.0}, "Se2": {"Vzz_1e21_V_per_m2": 23.3, "asymmetry": 0.49}, "Br": {"Vzz_1e21_V_per_m2": 0.59, "asymmetry": 0.0, "isotope": "79Br", "quadrupole_coupling_size_MHz": 4.4, "highest_NQR_line_MHz": 2.2}}}, "ground_state": {"method": "r²SCAN+rVV10", "program": "dft", "energy_above_hull_meV_per_atom": 0, "magnetic_order": "none"}, "run_times": {"this_property": ["r²SCAN+rVV10 single point with electric field gradients (18 atoms, 100 k-points): 38 s on 4 vCPUs (Intel Xeon)."]}}